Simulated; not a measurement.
{"formula": "Cs4BrCl3", "space_group": "Cmmm", "property": "electric field gradients and quadrupole couplings", "method": {"name": "r²SCAN+rVV10", "program": "dft", "known_error": "In our tests on 74 crystals, 83 quadrupole couplings of various elements lay typically 10% from the measured ones, and within 25% four times in five, though small ones can be far off."}, "notes": ["The gradients are for atoms at rest. Vzz is the tensor's principal value of largest size. A coupling is the size of eQVzz/h, for the isotope's tabulated quadrupole moment Q (Stone, IAEA, INDC(NDS)-0833, 2021). A site's number counts its element's sites in the structure's order.", "The remaining notes are on the crystal's structure and ground state.", "The gap of a halide in r²SCAN+rVV10 is typically 25 to 35% too narrow, by our tests."], "caution": "Some of these results are doubtful; see the notes after them.", "structure": {"cell": {"a": 9.9, "b": 14, "c": 4.949}, "sites": [["Cs", "4g", 0.2416, 0, 0], ["Cs", "4j", 0, 0.2459, 0.5], ["Br", "2c", 0.5, 0, 0.5], ["Cl", "2d", 0, 0, 0.5], ["Cl", "4e", 0.25, 0.25, 0]], "relaxed_in": "r²SCAN+rVV10", "starting_structure": "a calculated one from the Alexandria database"}, "values": {"sites": {"Cs1": {"Vzz_1e21_V_per_m2": 0.63, "asymmetry": 0.27, "isotope": "133Cs", "quadrupole_coupling_size_MHz": 0.052, "highest_NQR_line_MHz": 0.011}, "Cs2": {"Vzz_1e21_V_per_m2": -0.62, "asymmetry": 0.09, "isotope": "133Cs", "quadrupole_coupling_size_MHz": 0.051, "highest_NQR_line_MHz": 0.011}, "Br": {"Vzz_1e21_V_per_m2": 0.28, "asymmetry": 0.75, "isotope": "79Br", "quadrupole_coupling_size_MHz": 2.05, "highest_NQR_line_MHz": 1.12}, "Cl1": {"Vzz_1e21_V_per_m2": 0.095, "asymmetry": 0.91, "Vzz_axis": "along c", "isotope": "35Cl", "quadrupole_coupling_size_MHz": 0.188, "highest_NQR_line_MHz": 0.106}, "Cl2": {"Vzz_1e21_V_per_m2": 0.165, "asymmetry": 0.91, "Vzz_axis": "at 42° to its shortest bond (to Cs)", "isotope": "35Cl", "quadrupole_coupling_size_MHz": 0.326, "highest_NQR_line_MHz": 0.184}}}, "ground_state": {"method": "r²SCAN+rVV10", "program": "dft", "energy_above_hull_meV_per_atom": 43, "magnetic_order": "none"}, "notes_on_the_results": {"notes": ["By Löwdin's projections, Cl1's p orbital along the axis of Vzz holds 1.83 electrons, and the two across it 1.83 each on average; Cl2's p orbital along the axis of Vzz holds 1.83 electrons, and the two across it 1.84 each on average. These counts move charge from anions to cations, so they compare only between sites with like neighbours, and to about 0.03 electron. In our tests an imbalance of under 0.2 electron followed the gradient poorly.", "Where the asymmetry is near 1, Vzz's sign and axis say little."]}, "run_times": {"this_property": ["r²SCAN+rVV10 single point with electric field gradients (8 atoms, 120 k-points): 20 s on 4 vCPUs (Intel Xeon).", "r²SCAN+rVV10 single point (8 atoms, 120 k-points): 32 s on 4 vCPUs (Intel Xeon).", "Together these used 3.5 vCPU-minutes."]}}